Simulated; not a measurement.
{"formula": "C17H15ClO2S", "space_group": "P-1", "property": "effective masses", "method": {"name": "r²SCAN+rVV10 without spin–orbit coupling or phonons, as the bare bands' conductivity masses, averaged over each edge's carriers at 300 K", "program": "The DFT code and BoltzTraP2 26.3.1"}, "notes": ["A carrier's mass is the harmonic mean over directions.", "The distance to the next band is the least at one k-point, among the states within 0.1 eV of the edge.", "A density-of-states mass gives the effective density of states at 300 K, and can lie under the conductivity mass where a band isn't parabolic.", "Values are capped at 50 mₑ. A heavier mass is only rough, and the interpolation's noise can make it far too light.", "Coordinates of k are in the reciprocal axes of the conventional cell.", "The remaining notes are on the crystal's structure and ground state.", "In a crystal of molecules, the gap in r²SCAN+rVV10 was typically 35 to 45% narrower than by G₀W₀ in our tests."], "caution": "Some of these results are doubtful; see the notes after them.", "structure": {"cell": {"a": 5.973, "b": 9.916, "c": 12.549, "alpha": 83.95, "beta": 80.02, "gamma": 84.72}, "sites": [["C", "2i", -0.0094, 0.2756, 0.495], ["C", "2i", 0.0026, 0.0591, 0.2819], ["C", "2i", 0.0412, 0.817, 0.5752], ["C", "2i", 0.038, 0.6468, 0.0718], ["C", "2i", 0.0489, 0.1317, 0.0696], ["C", "2i", 0.1013, 0.1632, 0.3263], ["C", "2i", 0.1707, 0.7059, 0.4014], ["C", "2i", 0.1749, 0.815, 0.9303], ["C", "2i", 0.1857, 0.977, 0.6458], ["C", "2i", 0.1842, 0.2968, 0.925], ["C", "2i", 0.1836, 0.3485, 0.4612], ["C", "2i", 0.2189, 0.7019, 1.0005], ["C", "2i", 0.2281, 0.1845, 0.9968], ["C", "2i", 0.2923, 0.2376, 0.2952], ["C", "2i", 0.3349, 0.3304, 0.3638], ["C", "2i", 0.3555, 0.0752, 0.646], ["C", "2i", 0.4601, 0.5884, 0.6685], ["H", "2i", 0.1141, 0.6315, 0.3558], ["H", "2i", 0.1882, 0.8017, 0.3501], ["H", "2i", 0.2181, 0.4217, 0.5138], ["H", "2i", 0.3138, 0.8629, 0.8765], ["H", "2i", 0.3217, 0.3394, 0.867], ["H", "2i", 0.2978, 0.142, 0.7106], ["H", "2i", 0.3418, 0.6711, 0.4177], ["H", "2i", 0.322, 0.6442, 0.7186], ["H", "2i", 0.3913, 0.6571, 1.0006], ["H", "2i", 0.3992, 0.1365, 0.9938], ["H", "2i", 0.3854, 0.135, 0.5675], ["H", "2i", 0.4058, 0.2236, 0.2194], ["H", "2i", 0.3954, 0.5623, 0.5977], ["H", "2i", 0.5178, 0.0227, 0.6607], ["H", "2i", 0.5016, 0.4932, 0.716], ["O", "2i", 0.2162, 0.9017, 0.5585], ["O", "2i", 0.3582, 0.9615, 0.1502], ["S", "2i", 0.1045, 0.984, 0.1604], ["Cl", "2i", 0.0949, 0.5054, 0.1599]], "relaxed_in": "r²SCAN+rVV10", "starting_structure": "a measured one from the Crystallography Open Database"}, "values": {"electron_mass_mₑ": 3.1, "electron_masses_by_direction_mₑ": {"at 5° from a": 1.4, "at 7° from [01−1]": 4.3, "at 12° from [1−1−1]": 20}, "electron_density_of_states_mass_mₑ": 3.6, "effective_density_of_conduction_states_at_300_K_per_cm3": 1.7e+20, "conduction_bottom_at": "zone-boundary point k = (0.5, 0, 0)", "distance_to_the_next_conduction_band_eV": 0.08, "hole_mass_mₑ": 11, "hole_masses_by_direction_mₑ": {"at 14° from b": 6.9, "at 18° from the normal to the bc plane": 8.6, "at 5° from the normal to the ab plane": "over 50"}, "hole_density_of_states_mass_mₑ": 6.7, "effective_density_of_valence_states_at_300_K_per_cm3": 4.3e+20, "valence_top_at": "zone-boundary point k = (0, 0.5, 0.5)", "distance_to_the_next_valence_band_eV": 0.07}, "ground_state": {"method": "r²SCAN+rVV10", "program": "dft", "energy_above_hull_meV_per_atom": 207, "magnetic_order": "none"}, "notes_on_the_results": {"notes": ["Holes, whose edge lies at the zone-boundary point k = (0, 0.5, 0.5): 6.87 mₑ at 14° from b, 8.59 at 18° from the normal to the bc plane and 52 at 5° from the normal to the ab plane, with a harmonic mean of 10.7. Their density-of-states mass, with all bands and valleys, is 6.69 mₑ. At the edge's own wavevector, the next band lies 0.22 eV lower. Among the states within 0.1 eV of the edge, that vertical distance falls to about 0.07 eV.", "HSE06 puts the valence top at zone-boundary point k = (0, 0.5, 0), so the holes' masses may differ from these."], "on_the_method": {"known_error": "We have no test on crystals of molecules or on bands as narrow as its electrons' and holes', whose masses depend strongly on the functional, and whose real carriers often hop as small polarons."}}, "run_times": {"this_property": ["r²SCAN+rVV10 single point with band energies, 6 runs (72 atoms, 16 k-points): from 15 s (bands at 1 k-point) to 2.2 min (bands at 320 k-points) on 16 vCPUs (Intel Xeon), summing to 7.8 min.", "BoltzTraP2, band interpolation and Boltzmann transport (72 atoms, 10 bands, 483 irreducible k-points): 4 s on 4 vCPUs (AMD EPYC).", "Together these used 2.1 vCPU-hours."]}}